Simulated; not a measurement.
{"formula": "Na2PbI4", "space_group": "Cmmm", "property": "point defect", "of": {"defect": "Tl on Pb's site"}, "method": {"name": "r²SCAN+rVV10 supercell at one k-point, searched from several starting structures in PBEsol, corrected for its size, and set against HSE06's band edges", "program": "VASP 6.6.1, with our DFT code for the band edges and the permittivity, and pydefect 0.10.1 for the correction", "known_error": "Twenty-four acceptors' levels were 0.26 eV from measured ones on average, and mostly too deep, and localised holes were up to 0.8 eV too deep; formation energies were 0.5 eV off for Schottky and Frenkel pairs, nearly all in halides, and a like calculation of neutral oxygen vacancies was 0.8 eV off."}, "notes": ["Charges from +1 to −1 were calculated, in a supercell of 56 atoms whose images lie 12.8 Å apart. There, at one mean-value k-point, away from Γ, VASP relaxed nine defect structures with PBEsol, and then, with r²SCAN+rVV10, the best at each charge that the defect held. A relaxation stops, often at its first step in the second functional, once it is predicted to gain under 4 meV more in the first or 8 meV in the second, and that gain is counted. One that runs out of steps may have up to 50 meV left. The size correction (after Kumagai and Oba) uses a static permittivity of 6.7 to 13.7 by axis.", "Spin–orbit coupling is left out, and could move a level in the 6p shell of Tl by half an eV or more, though hardly one in its 6s shell.", "Only the nearest neighbours are listed, so longer bonds may be left out. In such a compound of Pb, HSE06's gap may be too wide as well as too narrow, and the levels' depths err with it. The edges' error also passes into the formation energies of charged states, and of those with a shallow or localised carrier.", "The remaining notes are on the crystal's structure and ground state.", "Without spin–orbit coupling, the gap in r²SCAN+rVV10 of a halide of Tl or Pb is typically about 10% too narrow.", "With spin–orbit coupling a gap in r²SCAN+rVV10 is usually too narrow, so it needn't be nearer the real one than the gap without."], "caution": "Some of these results are doubtful; see the notes after them.", "values": {"host_band_gap_eV": 3.57, "stable_charges": [1, 0, -1], "transition_levels": [{"charges": "+1/0", "above_valence_band_eV": null, "below_conduction_band_eV": null}, {"charges": "0/-1", "above_valence_band_eV": 1.26, "below_conduction_band_eV": 2.31, "kind": "hole localised at the defect"}], "formation_energy_with_fermi_level_at_valence_band_top_eV": {"+1": 0.87, "0": 1.19, "-1": 2.46}, "formation_energy_with_fermi_level_in_mid_gap_eV": 0.67, "growth_for_these_energies": {"favours_the_defect": "most", "chemical_potentials_from_elements_at_0_K_eV": {"Tl": -0.42, "Pb": -0.08}, "in_equilibrium_with": ["I₂ gas at 1000 K and 1 bar", "solid PbI₂ from the Materials Project", "solid TlPbI₃ from the Materials Project"]}, "unpaired_electrons": {"+1": 0, "0": 1, "-1": 0}}, "structure": {"cell": {"a": 8.981, "b": 12.824, "c": 4.543}, "sites": [["Na", "4e", 0.25, 0.25, 0], ["Pb", "2c", 0.5, 0, 0.5], ["I", "4g", 0.2434, 0, 0], ["I", "4j", 0, 0.2481, 0.5]], "relaxed_in": "r²SCAN+rVV10", "starting_structure": "a calculated one from the Alexandria database"}, "ground_state": {"method": "r²SCAN+rVV10", "program": "our DFT code", "energy_above_hull_meV_per_atom": 2, "magnetic_order": "none"}, "notes_on_the_results": {"notes": ["Aligned by the mean electrostatic potential, HSE06's valence-band top lies 0.26 eV below r²SCAN+rVV10's, and its conduction-band bottom 0.12 eV above r²SCAN+rVV10's, whose gap is 3.18 eV with the supercell's settings. These values leave out spin–orbit coupling, which narrows the ground state's gap by 0.64 eV. Unless it is said below, a deep level stays put while those edges move, so its depth changes by that edge's shift.", "The level (+1/0) isn't settled, since if the localised hole comes out too deep, it comes out too near the valence band. The crossing (+1/−1) doesn't depend on that, and lies 0.79 eV above the valence-band top. At the level (0/−1) the hole is localised on a single Tl (one with 6 I neighbours). Its energy is taken from the orbital that it empties, in the distorted cell with that orbital filled, since r²SCAN would spread it out, and moves with the valence-band top from r²SCAN to HSE06. In our tests holes that spread this far over their neighbours came out 0.2 to 0.3 eV too deep in a cell of the usual size.", "At a charge of −1, it has 6 I at 3.42 Å, where Pb had 6 I at 3.23 Å. At a charge of +1, it has 6 I at 3.03 Å, where Pb had 6 I at 3.23 Å. At a charge of 0 the defect has the localised hole. 38% of its orbital is on one Tl, with 58% in all on six I nearby. The Tl's 6 bonds to I, of 3.42 Å, shorten by between 0.20 and 0.23 Å.", "These energies put the crystal 2 meV per atom above its competing phases of other formulas, which is within the functional's error, so it is taken as level with them, which narrows the chemical potentials' range or fixes them.", "The following capture's numbers are only for information, and aren't settled, since the carrier is loosely trapped, and in GaN such a one's emission came out 0.8 eV too low. At a charge of 0 the defect can capture an electron from the conduction-band bottom, which frees 2.31 eV. The atoms then move, by 6.2 amu^½ Å in mass-weighted distance, and give 0.64 eV to phonons, so the emission peaks at 1.66 eV. Of that relaxation, 0.21 eV is the correction for the cell's size, mostly for the ions' polarisation beyond it. The motion and its forces are only those within the cell. By the forces that set off that motion, the phonons' mean energy is 12 meV, and so the Huang–Rhys factor is 56. That makes the band 0.20 eV wide at half its height in the cold, and 0.43 eV at 300 K. The two states' parabolas cross 1.1 eV up, which is the classical barrier to capture without light. Any error in HSE06's gap passes into these energies.", "Whether the perfect crystal traps a hole as deeply isn't known.", "These numbers aren't settled, and are only for information. Counted from the valence-band top, the runs put the level (+1/0) at 0.33 eV.", "I₂ is taken as no richer than at 1000 K and 1 bar, and all else is at 0 K. With the Fermi level less than 1.11 eV below the conduction-band bottom its energy is below zero, so it would form until it had pushed the Fermi level back."]}, "run_times": {"this_property": ["Our DFT code, r²SCAN single point, 2 runs (7 atoms): 7 s (32 k-points) and 9 s (144 k-points) on 4 vCPUs (Intel Xeon).", "Our DFT code, r²SCAN single point with band energies, 3 runs (7 atoms): from 6 s (105 k-points, bands at 4 k-points) to 9 s (32 k-points, bands at 64 k-points) on 4 vCPUs, summing to 22 s.", "Our DFT code, HSE06 single point with band energies (7 atoms, 36 k-points, bands at 5 k-points): 66 s on 16 vCPUs (Intel Xeon).", "Our DFT code, r²SCAN DFPT Γ-point phonons, permittivity and Born charges with their ground state (7 atoms, 32 k-points, 150-point k-mesh for the density and further k-points of its own for the field's response): 26 s on 16 vCPUs (Intel Xeon).", "pydefect, finite-size charge corrections, 14 runs: 2 to 3 s each on 4 vCPUs (AMD EPYC), summing to 34 s.", "Its runs, timed or not, include those on the perfect crystal, and any on an element, but not those behind its hull of competing phases."]}}